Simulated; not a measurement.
{"formula": "Rb3AuBrCl", "space_group": "P2_1/m", "property": "relaxed structure and formation energy", "method": {"name": "r²SCAN+rVV10", "program": "our DFT code"}, "notes": ["A learned potential took the relaxation's first steps, and DFT finished it. No distortion of lower symmetry was looked for, except any that an order of spins or orbitals brings, so the crystal may be unstable against one.", "The values with spin–orbit coupling rest on a further run, with no atom moved. All the others leave it out. In our tests on six compounds, our DFT code and VASP differed by 0.01 eV per atom on average in the coupling's effect on the formation energy.", "The hull is built from a list of measured and predicted phases of these elements, in the same method. Most of those were relaxed by a learned potential and then loosely by DFT, which in a few left the potential's cell as it was.", "In our tests the cohesive energies of 22 transition metals missed by 0.4 eV per atom on average, and a compound carries its elements' errors in proportion.", "A label such as Rb1 counts that element's sites, in the structure's order.", "The formation energy is relative to bcc Rb, fcc Au, solid Br₂ and Cl₂ molecules.", "Our list of phases has no other structure of this formula, so none was compared.", "In our tests on compounds of Rh, Ir, Pd, Pt or Au with oxygen or a halogen, the gap in r²SCAN+rVV10 was typically 30 to 50% narrower than HSE06's, which may itself be too wide."], "structure": {"cell": {"a": 8.214, "b": 4.491, "c": 12.856, "beta": 102.42}, "sites": [["Rb", "2e", 0.05, 0.25, 0.155], ["Rb", "2e", 0.2631, 0.25, 0.4925], ["Rb", "2e", 0.5542, 0.25, 0.1548], ["Au", "2e", 0.6429, 0.25, 0.7001], ["Br", "2e", 0.8693, 0.25, 0.3588], ["Cl", "2e", 0.2335, 0.25, 0.9541]], "relaxed_in": "r²SCAN+rVV10", "before_relaxation": {"source": "a calculated one from the Alexandria database", "space_group": "P2_1/m", "cell": {"a": 8.457, "b": 4.729, "c": 13.08, "beta": 102.02}, "sites": [["Rb", "2e", 0.044, 0.25, 0.1531], ["Rb", "2e", 0.2542, 0.25, 0.4946], ["Rb", "2e", 0.5544, 0.25, 0.1547], ["Au", "2e", 0.6473, 0.25, 0.7014], ["Br", "2e", 0.8658, 0.25, 0.3582], ["Cl", "2e", 0.2345, 0.25, 0.9548]]}}, "values": {"formation_energy_eV_per_atom": -1.417, "energy_above_hull_meV_per_atom": 92, "cohesive_energy_eV_per_atom": 2.93, "band_gap_eV": 3.31, "gap_is_direct": false, "least_direct_gap_eV": 3.45, "density_g_per_cm3": 4.08, "volume_Å3_per_atom": 38.59, "magnetic_order": "none", "formation_energy_with_spin_orbit_eV_per_atom": -1.393, "band_gap_with_spin_orbit_eV": 3.24, "least_direct_gap_with_spin_orbit_eV": 3.34, "dimensions_of_bonding": 3, "is_polar": false, "nearest_neighbours_Å": {"Rb–Br": 3.26, "Rb–Cl": 3.26, "Rb–Au": 3.53}, "neighbours": {"Rb1": "3 Cl (1 at 3.26 and 2 at 3.32 Å), 1 Br at 3.28 Å and 2 Au at 3.59 Å [RbCl₃Br, with angles of 85, 87, 94 and 179°]", "Rb2": "3 Br (2 at 3.28 and 1 at 3.32 Å) and 3 Au (2 at 3.55 and 1 at 3.64 Å)", "Rb3": "1 Br at 3.26 Å, 3 Cl (1 at 3.27 and 2 at 3.33 Å) and 2 Au at 3.53 Å [RbBrCl₃, with angles of 85, 87, 94 and 179°]", "Au": "7 Rb at 3.53 to 3.64 Å", "Br": "5 Rb (1 at 3.26, 3 at 3.28 and 1 at 3.32 Å)", "Cl": "6 Rb at 3.26 to 3.33 Å [ClRb₆ trigonal prism]"}, "lowest_mixture_of_other_formulas": [{"formula": "RbAu", "space_group": "Cmcm", "share_of_atoms": 0.333, "formation_energy_eV_per_atom": -0.26, "structure_is_from": "Alexandria"}, {"formula": "RbBr", "space_group": "Pm-3m", "share_of_atoms": 0.333, "formation_energy_eV_per_atom": -1.985, "structure_is_from": "the Materials Project"}, {"formula": "RbCl", "space_group": "Pm-3m", "share_of_atoms": 0.333, "formation_energy_eV_per_atom": -2.282, "structure_is_from": "the Materials Project"}], "energy_above_that_mixture_meV_per_atom": 92}, "notes_on_the_results": {"notes": ["The RbAu in the mixture lies 20 meV per atom below a measured form, which is in space group Pm-3m (COD 1517938).", "The RbBr in the mixture lies 3 meV per atom below its usual form, which is in space group Fm-3m (COD 9009737).", "The RbCl in the mixture lies 5 meV per atom below its usual form, which is in space group Fm-3m (COD 9009736).", "No moments survive from a start with parallel spins.", "The band gap is indirect, from the zone-boundary point k = (0, 0.5, 0.5) to Γ. The least direct gap lies at the zone-boundary point k = (0, 0.5, 0). Here k is in the reciprocal axes of the conventional cell."], "on_the_method": {"known_error": "On compounds with a large volume per atom in our tests, it missed measured formation enthalpies by 0.06 eV per atom and volumes by 1.7% on average. Its competing phases and elements may have used any of our builds. Put on one zero, their energies agreed within 0.13 meV per atom in nine of ten, but about one magnetic run in fifty ended in another state."}}, "run_times": {"relaxation_and_ground_state": ["The learned potential PET-MAD, first guess at the structure, which DFT may not use (12 atoms): 13 s on 4 vCPUs (AMD EPYC).", "Our DFT code, r²SCAN+rVV10 single point, 2 runs (12 atoms): 14 s (18 k-points) and 28 s (24 k-points, spin-polarised) on 4 vCPUs (Intel Xeon).", "Our DFT code, r²SCAN+rVV10 relaxation, 2 runs (12 atoms): 9 s (84 k-points, 2 steps) and 12 s (24 k-points, 5 steps) on 16 vCPUs (Intel Xeon).", "Our DFT code, r²SCAN+rVV10 single point with band energies, 2 runs (12 atoms, 24 k-points): 9 s (bands at 20 k-points) and 12 s (bands at 58 k-points) on 16 vCPUs (Intel Xeon).", "Our DFT code, r²SCAN+rVV10 single point with band energies, 2 runs (12 atoms, 24 k-points): 17 s (bands at 15 k-points) and 23 s (bands at 16 k-points) on 4 vCPUs (Intel Xeon).", "Our DFT code, r²SCAN+rVV10+SOC single point with band energies (12 atoms, 18 k-points, bands at 12 k-points): 17 s on 16 vCPUs (Intel Xeon).", "Together these used 22 vCPU-minutes."]}}